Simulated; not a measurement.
{"film": "amorphous In–Zn oxide (In:Zn = 1:5)", "defect": "none", "method": "Plane-wave PAW DFT in VASP 6.6.1, with the potentials In_d, Ga_d_GW, Zn, O and H, at 450 eV, in a periodic amorphous cell of about 72 metal atoms, made self-consistent at the one k-point (¼, ¼, ¼). Each run begins with a rough one in PBEsol, which in a charged cell gives a BRMIX warning, as it starts from neutral atoms. Every run is a single point at a structure that r²SCAN relaxed in our DFT code, in a cell that a learned potential had quenched. r²SCAN and LAK are meta-GGAs, and HSE06 is a screened hybrid. A quadrupole coupling, as NMR sees it, is C_Q = eQV_zz/h, where V_zz is the largest principal value in size of the electric field gradient at the nucleus, with the atoms at rest and no spin. η is that tensor's asymmetry, from 0 to 1, and near 1 the sign of C_Q means little. Q is 2.85783 for ²H, −25.58 for ¹⁷O, 772 for ¹¹⁵In, 107 for ⁷¹Ga and 122 for ⁶⁷Zn, in mb (Pyykkö, Mol. Phys. 116, 1328, 2018), the last good to 8%. The cores are frozen, so their polarisation is left out. Semicore r²SCAN frees the s and p shells under the metals' d shells, with their _sv_GW potentials at 520 eV. In, Ga and Zn count as bonded to O within 2.65, 2.35 and 2.5 Å, and to H within 2.45, 2.2 and 2.25, and H to O within 1.3.", "film's_making": "The film is modelled by 6 cubic, periodic and stoichiometric cells of 150 atoms, with no surface and no hydrogen of their own. A learned potential cooled each from a melt, at 30 K/ps from 1,900 to 700 K, at no pressure. Most compositions were cooled more slowly, but those like this one then tend to crystallise. 2 more of this film's cells were dropped for beginning to crystallise. r²SCAN relaxed the cells to zero pressure, though a cube keeps a shear stress of about 1 GPa, and aged them: it put a vacancy (neutral, and +2) or a proton at each O, or a hydride beside each metal atom, relaxed, undid that and relaxed again, and kept any form that was over 0.04 eV lower with no O–O or metal–metal bond. A wider search can still find lower ones. A sputtered or ALD film isn't made so, and its structure may differ.", "known_errors": "Against PySCF's r²SCAN with all electrons in 11 small molecules, the gradients at In, Ga and Zn were on average 10 to 12% too small with the usual potentials, and 2 to 4% with semicore ones, which free the next s and p shells. With either they were about 4% too small at O, and 3% too large at H. In four cells of amorphous InGaZnO₄, semicore potentials raised In's by 10%, Ga's by 9% and Zn's by 4%. No value here is corrected for that. In five defects' cells with the usual potentials, a cutoff of 600 eV or four k-points moved an element's in r²SCAN by under 1% on average. No larger cell was tried, and no second code has repeated a film.", "lab_check": "Against seven measured couplings of Zn, Ga and O in crystalline oxides and hydroxides, r²SCAN's median miss was 20%, which misses our bar of 15%, LAK's 20% and HSE06's 18%. r²SCAN's were 20 to 26% too small at three Ga, 43% at the one Zn, and up to 17% too large at three O. With semicore potentials, which we tried afterwards, its median miss was 18%. We found none at In or H, or in a film.", "series": "Quadrupole couplings: perfect cells of amorphous In–Zn oxide (In:Zn = 1:5)", "cell": {"name": "cell 3", "atoms": "In12 Zn60 O78", "side_Å": 12.24, "film's_density_g/cm³": 5.92}, "¹¹⁵In": {"columns": "the atom (and its neighbours), its shortest and longest bonds in Å, C_Q in MHz in r²SCAN, LAK, HSE06 and semicore r²SCAN, and η in r²SCAN", "rows": ["0 (6 O) 2.16 2.31 170 168 178 187 0.72", "1 (5 O) 2.09 2.22 148 146 157 165 0.42", "2 (5 O) 2.09 2.25 246 243 259 268 0.97", "3 (6 O) 2.06 2.31 -257 -256 -272 -268 0.40", "4 (6 O) 2.16 2.24 175 173 185 199 0.72", "5 (5 O) 2.12 2.18 144 141 153 167 0.92", "6 (5 O) 2.09 2.27 -166 -165 -177 -193 0.66", "7 (5 O) 2.02 2.25 -183 -180 -192 -188 0.35", "8 (6 O) 2.06 2.55 180 180 190 192 0.68", "9 (6 O) 2.13 2.23 98 96 104 105 0.25", "10 (6 O) 2.10 2.30 122 121 128 124 0.76", "11 (5 O) 2.08 2.28 350 347 370 388 0.67"], "mean_size_of_C_Q_MHz": {"all": {"r²SCAN": 187, "LAK": 185, "HSE06": 197, "semicore r²SCAN": 204}, "the 6 with 5 O": {"r²SCAN": 206, "LAK": 204, "HSE06": 218, "semicore r²SCAN": 228}, "the 6 with 6 O": {"r²SCAN": 167, "LAK": 166, "HSE06": 176, "semicore r²SCAN": 179}}}, "⁶⁷Zn": {"columns": "the atom (and its neighbours), its shortest and longest bonds in Å, C_Q in MHz in r²SCAN, LAK, HSE06 and semicore r²SCAN, and η in r²SCAN", "rows": ["12 (5 O) 1.94 2.49 -21.4 -21.9 -22.1 -21.7 0.58", "13 (4 O) 1.98 2.19 -17.3 -17.6 -18.0 -18.8 0.86", "14 (4 O) 1.96 2.04 -17.2 -17.5 -17.9 -19.0 0.59", "15 (4 O) 1.91 2.01 18.9 19.2 19.1 19.5 0.41", "16 (4 O) 1.96 2.06 -11.0 -11.3 -11.6 -12.0 0.63", "17 (4 O) 1.91 2.01 17.3 17.7 17.7 17.0 0.25", "18 (4 O) 1.98 2.04 21.8 22.3 22.1 23.2 0.63", "19 (4 O) 1.89 2.06 -21.1 -21.3 -22.0 -20.9 0.85", "20 (4 O) 1.88 2.08 48.7 49.7 48.8 50.6 0.47", "21 (4 O) 1.95 1.99 19.3 19.7 19.5 20.4 0.39", "22 (4 O) 1.94 2.04 23.7 24.2 24.0 25.1 0.04", "23 (4 O) 1.93 2.05 -26.4 -26.6 -27.8 -27.3 0.43", "24 (5 O) 2.00 2.17 18.6 19.2 18.7 19.0 0.67", "25 (4 O) 1.94 2.03 10.6 10.9 11.1 11.0 0.68", "26 (5 O) 2.02 2.29 9.7 10.0 9.9 11.2 0.34", "27 (4 O) 1.93 2.03 14.7 15.1 15.0 14.9 0.51", "28 (4 O) 1.96 2.07 27.0 27.6 27.1 28.6 0.25", "29 (4 O) 1.92 2.08 21.9 22.5 22.3 21.7 0.41", "30 (4 O) 1.90 2.16 25.8 26.2 26.3 26.4 0.68", "31 (4 O) 1.95 2.01 19.8 20.2 20.1 20.5 0.21", "32 (4 O) 1.92 1.99 -9.5 -9.6 -9.8 -9.2 0.67", "33 (4 O) 1.92 1.98 13.1 13.3 13.6 13.1 0.84", "34 (4 O) 1.94 2.04 10.5 10.5 10.8 10.4 0.57", "35 (3 O) 1.89 1.92 53.2 54.2 53.9 55.2 0.07", "36 (4 O) 1.92 1.98 11.6 11.8 11.8 12.1 0.69", "37 (4 O) 1.92 2.44 42.1 43.0 42.8 43.2 0.20", "38 (4 O) 1.94 2.06 19.4 19.8 19.9 20.2 0.85", "39 (4 O) 1.92 2.09 -20.9 -21.2 -21.8 -20.1 0.80", "40 (4 O) 1.94 2.00 -10.6 -10.8 -11.0 -11.4 0.84", "41 (4 O) 1.95 2.04 16.0 16.3 16.3 15.9 0.18", "42 (4 O) 1.93 2.01 20.7 21.0 20.9 21.8 0.23", "43 (4 O) 1.95 2.02 12.3 12.6 12.6 12.5 0.36", "44 (4 O) 1.96 2.20 30.4 31.2 30.7 32.6 0.51", "45 (4 O) 1.93 2.02 -15.1 -15.3 -15.8 -15.4 0.67", "46 (4 O) 1.85 2.04 -22.7 -23.0 -23.8 -22.2 0.92", "47 (4 O) 1.92 2.07 22.0 22.5 22.5 22.7 0.42", "48 (4 O) 1.98 2.00 6.4 6.6 6.6 7.3 0.91", "49 (5 O) 2.00 2.16 19.0 19.5 19.2 19.5 0.62", "50 (4 O) 1.96 2.04 17.1 17.5 17.5 18.4 0.78", "51 (4 O) 1.84 2.07 32.8 33.5 33.3 32.8 0.25", "52 (5 O) 1.96 2.22 -22.5 -23.1 -23.2 -22.6 0.86", "53 (4 O) 1.91 2.08 14.7 15.0 15.0 16.1 0.90", "54 (4 O) 1.96 2.03 10.6 10.9 10.8 11.5 0.85", "55 (4 O) 1.88 2.12 39.1 39.6 39.7 40.7 0.81", "56 (4 O) 1.90 2.10 20.1 20.5 20.6 20.2 0.41", "57 (4 O) 1.94 2.00 17.4 17.7 17.6 18.5 0.54", "58 (4 O) 1.91 2.04 23.5 23.9 23.9 23.6 0.49", "59 (4 O) 1.90 2.11 -25.7 -26.0 -27.1 -26.5 0.71", "60 (4 O) 1.88 2.03 33.9 34.4 34.3 34.1 0.43", "61 (4 O) 1.92 2.01 14.7 14.9 -15.2 -14.7 0.99", "62 (4 O) 1.94 2.08 23.3 23.8 23.7 23.6 0.48", "63 (4 O) 1.88 2.11 -25.7 -26.2 -27.2 -25.6 0.34", "64 (4 O) 1.97 2.00 4.9 5.0 5.1 5.5 0.31", "65 (4 O) 1.93 2.00 9.9 10.1 10.2 10.5 0.52", "66 (4 O) 1.91 2.04 21.5 21.9 22.0 22.2 0.30", "67 (5 O) 1.97 2.33 32.4 33.2 32.6 34.5 0.31", "68 (4 O) 1.94 2.05 -15.9 -16.3 -16.6 -16.4 0.26", "69 (4 O) 1.93 1.99 -13.5 -13.7 -14.1 -14.2 0.14", "70 (4 O) 1.97 2.04 20.3 20.7 20.6 22.1 0.04", "71 (4 O) 1.94 2.05 16.6 16.9 17.1 18.5 0.74"], "mean_size_of_C_Q_MHz": {"all": {"r²SCAN": 20.4, "LAK": 20.8, "HSE06": 20.9, "semicore r²SCAN": 21.1}, "the 53 with 4 O": {"r²SCAN": 19.7, "LAK": 20.1, "HSE06": 20.2, "semicore r²SCAN": 20.4}, "the 6 with 5 O": {"r²SCAN": 20.6, "LAK": 21.1, "HSE06": 20.9, "semicore r²SCAN": 21.4}}}, "¹⁷O": {"columns": "the atom (and its neighbours), its shortest and longest bonds in Å, C_Q in MHz in r²SCAN, LAK, HSE06 and semicore r²SCAN, and η in r²SCAN", "rows": ["72 (InZn3) 1.92 2.17 2.55 2.51 2.61 2.55 0.35", "73 (InZn3) 1.93 2.15 1.52 1.46 1.60 1.51 0.41", "74 (InZn3) 1.84 2.16 1.28 1.21 1.37 1.29 0.04", "75 (InZn4) 2.04 2.44 -3.96 -3.81 -4.17 -3.95 0.19", "76 (InZn3) 1.97 2.18 1.66 1.60 1.63 1.65 0.37", "77 (Zn4) 1.91 2.03 -2.62 -2.54 -2.69 -2.61 0.18", "78 (InZn3) 1.98 2.17 1.33 1.27 1.40 1.31 0.59", "79 (In2Zn) 1.96 2.14 5.38 5.00 5.64 5.37 0.25", "80 (InZn3) 1.96 2.11 -2.67 -2.52 -2.80 -2.66 0.81", "81 (In3Zn) 2.18 2.24 -1.17 -1.03 -1.28 -1.18 0.58", "82 (Zn4) 1.95 2.08 2.57 2.43 2.65 2.55 0.51", "83 (In2Zn2) 1.97 2.22 3.21 3.01 3.36 3.18 0.46", "84 (Zn4) 1.97 2.03 -2.26 -2.19 -2.29 -2.24 0.56", "85 (Zn4) 1.97 1.99 1.13 1.06 1.14 1.11 0.78", "86 (InZn3) 1.99 2.08 -2.52 -2.35 -2.67 -2.51 0.47", "87 (Zn4) 1.93 2.05 -0.88 -0.93 -0.86 -0.86 0.41", "88 (InZn3) 1.88 2.30 2.93 2.87 2.96 2.92 0.78", "89 (In3Zn) 1.96 2.31 1.79 1.79 1.78 1.78 0.61", "90 (In2Zn2) 1.94 2.19 2.19 2.18 2.21 2.18 0.72", "91 (InZn3) 1.97 2.18 1.59 1.50 1.66 1.58 0.21", "92 (Zn4) 1.94 2.00 2.87 2.73 2.93 2.85 0.47", "93 (InZn3) 1.95 2.16 1.28 1.23 1.34 1.26 0.85", "94 (In2Zn) 1.95 2.06 5.36 4.99 5.63 5.36 0.71", "95 (Zn4) 1.92 1.98 -2.26 -2.14 -2.33 -2.25 0.91", "96 (Zn4) 1.92 2.03 -1.63 -1.55 -1.70 -1.63 0.93", "97 (InZn3) 1.95 2.22 -2.15 -2.01 -2.29 -2.15 0.26", "98 (InZn3) 1.85 2.13 -1.84 -1.74 -1.91 -1.84 0.92", "99 (Zn4) 1.92 2.04 -2.16 -2.12 -2.19 -2.15 0.27", "100 (InZn3) 1.94 2.11 -2.19 -2.03 -2.34 -2.18 0.96", "101 (Zn4) 1.94 2.03 -2.36 -2.32 -2.41 -2.34 0.67", "102 (In2Zn2) 1.98 2.20 -2.89 -2.84 -2.98 -2.86 0.95", "103 (In2Zn2) 1.96 2.24 2.46 2.30 2.62 2.45 0.33", "104 (Zn4) 1.93 2.49 3.43 3.33 3.52 3.41 0.29", "105 (InZn2) 1.90 2.09 2.55 2.40 2.68 2.54 0.64", "106 (In2Zn2) 1.88 2.17 -2.00 -1.85 -2.09 -1.97 0.54", "107 (In2Zn2) 1.88 2.30 -2.13 -2.02 -2.23 -2.12 0.24", "108 (Zn4) 1.97 2.15 -3.12 -3.09 -3.21 -3.10 0.22", "109 (Zn4) 1.92 2.03 -1.64 1.63 -1.67 -1.63 0.99", "110 (InZn3) 1.96 2.23 -2.82 -2.71 -2.95 -2.81 0.55", "111 (InZn3) 1.99 2.12 2.27 2.11 2.42 2.26 0.56", "112 (Zn4) 1.93 2.03 3.00 2.84 3.13 2.98 0.37", "113 (InZn3) 1.93 2.29 -2.26 -2.18 2.30 -2.25 0.94", "114 (InZn3) 1.95 2.13 3.00 2.84 -3.16 2.98 0.97", "115 (InZn3) 1.96 2.16 -2.32 -2.15 -2.55 -2.31 0.59", "116 (InZn3) 1.96 2.25 2.18 2.10 2.26 2.19 0.46", "117 (InZn3) 1.94 2.23 -2.40 -2.33 -2.44 -2.39 0.56", "118 (Zn4) 1.94 2.00 1.57 1.51 1.58 1.57 0.91", "119 (Zn4) 1.94 2.00 1.47 1.37 1.52 1.45 0.58", "120 (InZn4) 2.00 2.17 -2.11 -2.05 -2.15 -2.08 0.92", "121 (In3Zn) 1.94 2.55 3.18 3.02 3.32 3.17 0.34", "122 (Zn4) 1.89 2.02 1.44 1.35 1.49 1.44 0.86", "123 (Zn4) 1.93 2.20 4.12 3.89 4.27 4.10 0.37", "124 (Zn4) 1.91 2.22 2.25 2.08 2.35 2.23 0.76", "125 (Zn4) 1.91 2.09 2.67 2.56 2.76 2.65 0.60", "126 (Zn4) 1.96 2.08 -3.23 -3.09 -3.34 -3.22 0.72", "127 (Zn4) 1.88 2.03 -1.81 -1.77 1.85 -1.80 0.98", "128 (In2Zn2) 1.98 2.23 2.43 2.30 2.59 2.43 0.58", "129 (InZn3) 1.95 2.25 3.76 3.59 3.90 3.74 0.34", "130 (In2Zn2) 1.90 2.28 -2.68 -2.60 -2.73 -2.66 0.40", "131 (Zn4) 1.93 2.04 1.75 1.69 1.79 1.73 0.16", "132 (InZn2) 1.93 2.02 4.26 3.89 4.49 4.25 0.38", "133 (Zn4) 1.98 2.15 -2.28 -2.17 -2.38 -2.28 0.07", "134 (InZn4) 1.93 2.33 -1.56 -1.57 -1.56 -1.54 0.64", "135 (Zn4) 1.92 2.04 1.16 -1.15 1.15 1.16 0.99", "136 (InZn3) 2.02 2.23 2.63 2.56 2.71 2.62 0.86", "137 (Zn4) 1.90 2.07 1.47 1.45 1.50 1.46 0.52", "138 (Zn4) 1.99 2.03 2.40 2.31 2.48 2.38 0.73", "139 (In2Zn2) 1.98 2.18 -1.08 -1.09 -1.12 -1.07 0.79", "140 (InZn3) 1.92 2.28 -2.15 -2.05 -2.25 -2.15 0.52", "141 (Zn4) 1.91 1.98 1.63 1.55 1.65 1.62 0.32", "142 (Zn4) 1.92 2.16 2.78 2.76 2.79 2.76 0.29", "143 (InZn3) 1.93 2.18 -4.63 -4.46 -4.82 -4.61 0.47", "144 (Zn4) 1.89 1.98 -1.25 -1.18 -1.30 -1.25 0.43", "145 (InZn3) 2.02 2.30 -2.43 -2.30 -2.61 -2.42 0.91", "146 (InZn3) 1.98 2.15 2.46 2.43 2.50 2.45 0.26", "147 (InZn3) 1.93 2.29 2.11 1.98 2.16 2.10 0.47", "148 (InZn3) 1.99 2.19 -2.90 -2.76 -3.05 -2.89 0.50", "149 (In2Zn2) 1.97 2.31 3.04 2.87 3.16 3.03 0.55"], "mean_size_of_C_Q_MHz": {"all": {"r²SCAN": 2.39, "LAK": 2.29, "HSE06": 2.48, "semicore r²SCAN": 2.38}, "the 4 with 3 metals": {"r²SCAN": 4.39, "LAK": 4.07, "HSE06": 4.61, "semicore r²SCAN": 4.38}, "the 71 with 4 metals": {"r²SCAN": 2.27, "LAK": 2.18, "HSE06": 2.35, "semicore r²SCAN": 2.26}, "the 3 with 5 metals": {"r²SCAN": 2.54, "LAK": 2.48, "HSE06": 2.63, "semicore r²SCAN": 2.52}}}, "run_times": ["r²SCAN ground state, with core levels and field gradients, in VASP (150 atoms): 383 s on 16 vCPUs (AMD EPYC).", "LAK ground state, with core levels and field gradients, in VASP (150 atoms): 459 s on 16 vCPUs (AMD EPYC).", "HSE06 ground state, with core levels and field gradients, in VASP (150 atoms): 2,137 s on 16 vCPUs (AMD EPYC).", "semicore r²SCAN ground state, with core levels and field gradients, in VASP (150 atoms): 2,023 s on 16 vCPUs (AMD EPYC)."]}